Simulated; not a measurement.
{"formula": "Mg2Pt9Sn", "space_group": "P4/mmm", "property": "relaxed structure and formation energy", "method": {"name": "r²SCAN", "program": "our DFT code", "known_error": "On alloys and other crystals with few anions or none in our tests, it missed measured formation enthalpies by 0.05 eV per atom and volumes by 1.5% on average. Its competing phases and elements may have used any of our builds. Put on one zero, their energies agreed within 0.13 meV per atom in nine of ten, but about one magnetic run in fifty ended in another state."}, "notes": ["A learned potential took the relaxation's first steps, and DFT finished it. No distortion of lower symmetry was looked for, except any that an order of spins or orbitals brings, so the crystal may be unstable against one.", "The values with spin–orbit coupling rest on a further run, with no atom moved. All the others leave it out. In our tests on six compounds, our DFT code and VASP differed by 0.01 eV per atom on average in the coupling's effect on the formation energy.", "The hull is built from a list of measured and predicted phases of these elements, in the same method. Most of those were relaxed by a learned potential and then loosely by DFT, which in a few left the potential's cell as it was.", "In our tests the cohesive energies of 22 transition metals missed by 0.4 eV per atom on average, and a compound carries its elements' errors in proportion.", "The states at the Fermi level are averaged over about 0.1 eV.", "A label such as Pt1 counts that element's sites, in the structure's order.", "The formation energy is relative to hcp Mg, fcc Pt and grey Sn.", "Our list of phases has no other structure of this formula, so none was compared.", "r²SCAN puts grey tin, the reference for Sn, about 0.1 eV per atom too far below white tin, the metal (against the real difference in Mehl et al., arXiv:2010.07168). So a metal's formation energy can be about 0.1 eV too high for each Sn atom, as our fit to measured intermetallics also finds, with a wide scatter. That changes its energy above the hull only where elemental Sn is a competing phase."], "values": {"formation_energy_eV_per_atom": -0.549, "energy_above_hull_meV_per_atom": 3, "cohesive_energy_eV_per_atom": 5.37, "band_gap_eV": 0.0, "states_at_fermi_level_per_eV_per_atom": 0.74, "unenhanced_sommerfeld_coefficient_mJ_per_K2_per_mol_of_atoms": 1.75, "density_g_per_cm3": 17.13, "volume_Å3_per_atom": 15.53, "magnetic_order": "none", "formation_energy_with_spin_orbit_eV_per_atom": -0.515, "band_gap_with_spin_orbit_eV": 0.0, "states_at_fermi_level_with_spin_orbit_per_eV_per_atom": 0.73, "dimensions_of_bonding": 3, "is_polar": false, "nearest_neighbours_Å": {"Mg–Pt": 2.77, "Pt–Pt": 2.77, "Pt–Sn": 2.8}, "neighbours": {"Mg": "12 Pt (4 at 2.77, 4 at 2.78 and 4 at 2.80 Å) [cuboctahedron]", "Pt1": "4 Sn at 2.80 Å and 8 Pt at 2.86 Å [cuboctahedron]", "Pt2": "4 Mg at 2.77 Å and 8 Pt (4 at 2.78 and 4 at 2.80 Å) [cuboctahedron]", "Pt3": "8 Pt (4 at 2.77 and 4 at 2.78 Å) and 4 Mg at 2.80 Å [cuboctahedron]", "Pt4": "8 Pt (2 at 2.77, 4 at 2.80 and 2 at 2.86 Å), 2 Mg at 2.78 Å and 2 Sn at 2.86 Å [cuboctahedron]", "Sn": "12 Pt (4 at 2.80 and 8 at 2.86 Å) [cuboctahedron]"}, "shortest_distances_of_other_pairs_Å": {"Mg–Mg": 3.88, "Sn–Sn": 3.95}, "lowest_mixture_of_other_formulas": [{"formula": "MgPt6Sn", "space_group": "P4/mmm", "share_of_atoms": 0.667, "formation_energy_eV_per_atom": -0.516, "structure_is_from": "OQMD"}, {"formula": "MgPt3", "space_group": "Pm-3m", "share_of_atoms": 0.333, "formation_energy_eV_per_atom": -0.625, "structure_is_from": "the Materials Project"}], "energy_above_that_mixture_meV_per_atom": 3}, "structure": {"cell": {"a": 3.954, "c": 11.921}, "sites": [["Mg", "2g", 0, 0, 0.3372], ["Pt", "1c", 0.5, 0.5, 0], ["Pt", "2e", 0, 0.5, 0.5], ["Pt", "2h", 0.5, 0.5, 0.3366], ["Pt", "4i", 0, 0.5, 0.1732], ["Sn", "1a", 0, 0, 0]], "relaxed_in": "r²SCAN", "before_relaxation": {"source": "a calculated one from the Alexandria database", "space_group": "P4/mmm", "cell": {"a": 3.988, "c": 12.017}, "sites": [["Mg", "2g", 0, 0, 0.3374], ["Pt", "1c", 0.5, 0.5, 0], ["Pt", "2e", 0, 0.5, 0.5], ["Pt", "2h", 0.5, 0.5, 0.3368], ["Pt", "4i", 0, 0.5, 0.1737], ["Sn", "1a", 0, 0, 0]]}}, "notes_on_the_results": {"notes": ["The relaxed crystal is itself among the listed phases, one from Alexandria.", "No lower state came from starting with parallel or opposed spins."]}, "run_times": {"relaxation_and_ground_state": ["The learned potential PET-MAD, first guess at the structure, which DFT may not use (12 atoms): 11 s on 4 vCPUs (Intel Xeon).", "Our DFT code, r²SCAN single point, 12 runs (12 atoms): from 9 s (243 k-points, spin-polarised, light settings) to 27 s (486 k-points) on 4 vCPUs (AMD EPYC), summing to 3.5 min.", "Our DFT code, r²SCAN single point, 2 runs (12 atoms, 243 k-points, spin-polarised, light settings): 10 to 18 s each on 16 vCPUs (AMD EPYC).", "Our DFT code, r²SCAN relaxation (12 atoms, 196 k-points, 5 steps): 9 s on 16 vCPUs (AMD EPYC).", "Our DFT code, r²SCAN single point with band energies (12 atoms, 256 k-points, bands at 126 k-points): 14 s on 16 vCPUs (AMD EPYC).", "Our DFT code, r²SCAN single point with density of states (12 atoms, 128 k-points, 1,024-point k-mesh for the density of states): 12 s on 16 vCPUs (AMD EPYC).", "Our DFT code, r²SCAN+SOC single point with density of states (12 atoms, 128 k-points, 1,024-point k-mesh for the density of states): 33 s on 16 vCPUs (AMD EPYC).", "Together these used 40 vCPU-minutes."]}}